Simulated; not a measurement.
{"formula": "CsLiFe2Cl8", "space_group": "C2/m", "property": "effective masses", "method": {"name": "r²SCAN+U+rVV10 without spin–orbit coupling or phonons, as the bare bands' conductivity masses, averaged over each edge's carriers at 300 K", "program": "The DFT code and BoltzTraP2 26.3.1"}, "notes": ["A carrier's mass is the harmonic mean over directions.", "The distance to the next band is the least at one k-point, among the states within 0.1 eV of the edge.", "The masses are averaged over magnetic domains.", "The moments are held in their order, which a real crystal may have lost at 300 K. Another order, even of nearly the same energy, can halve or double a heavy mass.", "These masses can depend strongly on the U, and with the same U two codes differed by a quarter in one of our tests. Real carriers in such a crystal may hop as small polarons, which are left out.", "The remaining notes are on the crystal's structure and ground state.", "In our tests on five chlorides and bromides, the gap in r²SCAN with a U was up to 1.5 eV too narrow.", "r²SCAN+U+rVV10 can choose the wrong magnetic order, or give one to a crystal that really has none."], "caution": "Some of these results are doubtful; see the notes after them.", "values": {"electron_mass_mₑ": 35, "electron_masses_by_direction_mₑ": {"at 4° from the normal to the bc plane": 26, "along b": 40, "at 4° from c": 46}, "electron_density_of_states_mass_mₑ": 16, "effective_density_of_conduction_states_at_300_K_per_cm3": 1.6e+21, "distance_to_the_next_conduction_band_of_its_spin_eV": 0.0, "hole_mass_mₑ": 4.2, "hole_masses_by_direction_mₑ": {"along b": 1.9, "at 5° from a": 6.0, "at 5° from the normal to the ab plane": 44}, "hole_density_of_states_mass_mₑ": 4.9, "effective_density_of_valence_states_at_300_K_per_cm3": 2.8e+20, "distance_to_the_next_valence_band_of_its_spin_eV": 0.03}, "structure": {"cell": {"a": 10.181, "b": 7.153, "c": 9.5, "beta": 102.24}, "sites": [["Cs", "2a", 0, 0, 0], ["Li", "2c", 0, 0, 0.5], ["Fe", "4i", 0.4033, 0, 0.7005], ["Cl", "4i", 0.2454, 0, 0.5035], ["Cl", "4i", 0.3281, 0, 0.9022], ["Cl", "8j", 0.0354, 0.2525, 0.701]], "relaxed_in": "r²SCAN+U+rVV10 (U = 2.5 eV on Fe)", "starting_structure": "a calculated one from the Alexandria database"}, "ground_state": {"method": "r²SCAN+U+rVV10", "program": "dft", "energy_above_hull_meV_per_atom": 33, "magnetic_order": "antiferromagnetic"}, "notes_on_the_results": {"notes": ["The magnetic cell is twice as large as the crystal's primitive cell. That folds the bands, so the next band can be the same one, brought from another wavevector."], "on_the_method": {"known_error": "We have no test on magnets or on bands as narrow as its electrons' and holes', whose masses depend strongly on the functional and the U, and whose real carriers often hop as small polarons."}}, "run_times": {"this_property": ["r²SCAN+U+rVV10 single point with band energies, 5 runs (24 atoms, 64 k-points, spin-polarised): from 98 s (bands at 52 k-points) to 2.5 min (bands at 320 k-points) on 16 vCPUs, summing to 10 min.", "BoltzTraP2, band interpolation and Boltzmann transport (24 atoms, 36 bands, 374 irreducible k-points): 11 s on 4 vCPUs (Intel Xeon).", "Together these used 2.7 vCPU-hours."]}}